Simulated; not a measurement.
{"formula": "BeTe", "space_group": "F-43m", "property": "an insulator's optical gap, which is its quasiparticle gap less the exciton's binding", "method": {"name": "G₀W₀ with the Wannier–Mott model, starting from the crystal as relaxed in r²SCAN", "program": "dft", "as_run": ["Optical gap by G₀W₀, with the Wannier–Mott model in place of the Bethe–Salpeter equation, in the DFT code, from r²SCAN's states on its structure from r²SCAN. Spin–orbit coupling, phonons and the ions' screening are left out."], "by_quantity": ["optical gap: G₀W₀ and the Wannier–Mott model, for the lowest exciton, which may be dark or indirect; estimated for the indirect exciton, with the direct one at 5.02 eV, and with the binding by the Wannier–Mott model"], "in_general": "The lowest singlet exciton's binding energy is taken off G₀W₀'s gap from r²SCAN, which copper can make 1 eV too low. Spin–orbit coupling, phonons and the ions' screening are left out. The result missed 45 measured optical gaps above 3 eV by 0.4 eV on average, against HSE06's 0.8. It was 0.3 eV too high in d⁰ and f⁰ oxides under 5 eV, probably partly because our basis is incomplete, and averaged 0.3 too low above 5 eV. The DFT code calculates the quasiparticle levels and solves the equation. Our own scripts extrapolate both in k-points and basis, subtract the binding from the gap, and use the Wannier–Mott formula for an exciton that is too wide.", "caveats": ["No parameter was fitted to measurement, but r²SCAN is G₀W₀'s usual start here because it came nearest to measured gaps in tests, which may have included this crystal."]}, "notes": ["Optical gap by G₀W₀, with the Wannier–Mott model in place of the Bethe–Salpeter equation, in the DFT code, from r²SCAN's states on its structure from r²SCAN. Spin–orbit coupling, phonons and the ions' screening are left out."], "values": {"optical_gap_by_G₀W₀_and_the_Wannier–Mott_model_in_eV": "3.21 (estimated for the indirect exciton, with the direct one at 5.02 eV, and with the binding by the Wannier–Mott model)", "energy_of_the_lowest_direct_exciton_by_G₀W₀_and_the_Wannier–Mott_model_in_eV": 5.02, "excess_of_the_least_direct_gap_over_the_band_gap_by_G₀W₀_before_the_exciton_in_eV": 1.82, "binding_energy_of_the_exciton_that_the_optical_gap_counts_in_eV": "0.05 (by the Wannier–Mott model)", "band_gap_by_G₀W₀_before_the_exciton_in_eV": 3.26, "is_found_to_have_a_dark_or_weak_lowest_exciton_with_no_bright_line_within_0.4_eV_(counted_as_no_if_its_brightness_isn't_calculated)": false}, "structure": {"cell": {"a": 5.658}, "sites": [["Be", "4a", 0, 0, 0], ["Te", "4c", 0.25, 0.25, 0.25]], "relaxed_in": "r²SCAN", "starting_structure": "a calculated one from the Materials Project"}, "notes_on_the_results": {"notes": ["Band gap by G₀W₀: 3.26 eV, indirect, from Γ to X. The least direct gap is 5.07 eV, at Γ.", "The bands' curvature at r²SCAN's least direct gap suggests an exciton with a radius of 20 Å, too wide for the equation's k-meshes, so the equation wasn't tried. The Wannier–Mott model stands in, with r²SCAN's masses and an electronic permittivity of 6.88 by perturbation theory. It gives a binding energy of 0.05 eV. The exciton's brightness isn't calculated.", "Optical gap: 3.21 eV, with a numerical error of about 0.08 eV. That is an estimate of the indirect exciton's energy. Only the direct exciton is calculated, which lies at 5.02 eV, and the indirect one is taken to be bound as strongly. Light makes an indirect exciton only with a phonon, so absorption begins weakly.", "Spin–orbit coupling narrows r²SCAN's gap by 0.29 eV, which isn't included."], "on_the_method": {"caveats": ["The bands' curvature at r²SCAN's least direct gap suggests an exciton with a radius of 20 Å, too wide for the equation's k-meshes, so the equation wasn't tried. The Wannier–Mott model stands in, with r²SCAN's masses and an electronic permittivity of 6.88 by perturbation theory. It gives a binding energy of 0.05 eV.", "Optical gap: 3.21 eV, with a numerical error of about 0.08 eV. That is an estimate of the indirect exciton's energy."], "uncertainty_of_the_calculation": {"optical gap": "0.08 eV"}}}, "run_times": {"this_calculation": ["G₀W₀@r²SCAN quasiparticle energies with their ground state, 6 runs (2 atoms): from 2 s (2×2×2 k-mesh, 112 bands, 100 eV screening cutoff) to 4.5 min (2×2×2 k-mesh, 1,521 bands, 600 eV screening cutoff) on 4 vCPUs (Intel Xeon), summing to 6.1 min.", "r²SCAN single point with band energies, 2 runs (2 atoms): 1 s (6×6×6 k-mesh, bands at 9 k-points) and 3 s (9×9×9 k-mesh, bands at 53 k-points) on 4 vCPUs (Intel Xeon).", "r²SCAN DFPT permittivity and Born charges with their ground state (2 atoms, 6×6×6 k-mesh, 6×6×6 k-mesh for the field's response in a reduced basis, 10×10×10 k-mesh for the sum of the electric susceptibility): 49 s on 4 vCPUs (Intel Xeon).", "r²SCAN+SOC single point with band energies (2 atoms, 6×6×6 k-mesh, with a search for the band edges over many further k-points): 15 s on 4 vCPUs (Intel Xeon).", "Together these used 29 vCPU-minutes."]}}